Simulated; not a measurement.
{"formula": "TiVO4", "space_group": "C2/m", "property": "quasiparticle band gap", "method": {"name": "G₀W₀ from r²SCAN, without phonons or spin–orbit coupling, but for the values that name the coupling", "program": "VASP 6.6.1", "known_error": "In our tests on 16 magnetic insulators of 3d metals, G₀W₀ from r²SCAN missed the measured gap, mostly an optical one, by 0.35 eV on average and by 1.1 at worst, and was usually too narrow. Our tests of G₀W₀ on magnets broadened the response by 0.4 eV, and not by 0.1 as here, and didn't use VASP's spectral method."}, "notes": ["The d orbitals of V are filled as in the ground state, but neither r²SCAN nor G₀W₀ has a U.", "The least direct gap is taken within one spin.", "VASP gives the quasiparticle levels, in the ground state's magnetic order, and our own scripts extrapolate them in k-points and basis and interpolate them between k-points.", "Coordinates of k are in the reciprocal axes of the conventional cell.", "The remaining notes are on the crystal's structure and ground state.", "r²SCAN+U can choose the wrong magnetic order, or give one to a crystal that really has none.", "A U can give moments to a compound with one d electron that really has none, as it does the metal SrVO₃, and VO₂, whose ions really pair."], "caution": "The crystal's structure or ground state is in some doubt; see the notes after the results.", "values": {"band_gap_eV": 1.47, "gap_type": "indirect, but nearly direct", "valence_top_at": "near k = (0.08, 0.46, 0.4)", "conduction_bottom_at": "near k = (0.81, 0.31, 0.14)", "least_direct_gap_eV": 1.54, "least_direct_gap_at": "near k = (0.11, 0.44, 0.11)", "numerical_error_eV": 0.08, "band_gap_with_spin_orbit_eV": 1.46, "band_gap_in_r²SCAN_eV": 0.73, "distance_between_the_two_spins'_valence_tops_eV": 2.9, "distance_between_the_two_spins'_conduction_bottoms_eV": 0.17, "quasiparticle_weight_at_valence_top": 0.64, "quasiparticle_weight_at_conduction_bottom": 0.66}, "structure": {"cell": {"a": 12.203, "b": 3.741, "c": 6.45, "beta": 106.91}, "sites": [["Ti", "4i", 0.1006, 0, 0.197], ["V", "4i", 0.1982, 0, 0.7809], ["O", "4i", 0.0576, 0, 0.8724], ["O", "4i", 0.1337, 0, 0.5147], ["O", "4i", 0.2614, 0, 0.1454], ["O", "4i", 0.3593, 0, 0.7856]], "relaxed_in": "r²SCAN+U (U = 1.4 eV on Ti and 1 eV on V)", "starting_structure": "a calculated one from the Alexandria database"}, "ground_state": {"method": "r²SCAN+U", "program": "our DFT code", "energy_above_hull_meV_per_atom": 5, "band_gap_eV": 1.24, "magnetic_order": "ferromagnetic", "kind_of_order_is_decided_in_this_method": false}, "notes_on_the_results": {"notes": ["Both edges belong to the majority spin.", "The valence top of the majority spin lies 2.90 eV above the other spin's, and the conduction bottom of the majority spin lies 0.17 eV below the other spin's. The two bottoms lie 0.36 eV apart in r²SCAN+U and 0.27 eV apart in r²SCAN.", "By their charge within the atoms' spheres, at the nearest k-points that were calculated, the states at the top are 68% V d and 16% O p, and those at the bottom 53% V d and 21% Ti d. Those at the other spin's bottom are 66% Ti d and 14% V d. In these runs r²SCAN's own gap is 0.73 eV. The electrons' permittivity ε∞, in the RPA on r²SCAN's orbitals, is 6.5 on the finest mesh. The quasiparticles' weights Z are 0.64 at the top and 0.66 at the bottom.", "Convergence: meshes of 6 and 24 k-points, with the screening and the empty bands cut off at 100 eV, put the two edge states 1.47 eV apart. Extrapolating the mesh changes that by 0.00 eV, and extrapolating the basis by 0.00 eV. These steps are numerical, and only their sum is G₀W₀'s gap. The basis's effect was found on a coarse mesh, with cutoffs of up to 380 eV, and carried to these states by a fit on their orbitals. The gap's numerical error is about ±0.08 eV, mostly from the basis. The error of the conduction bottoms' distance is about ±0.08 eV.", "With spin–orbit coupling and the spins along c, the gap is 1.46 eV and the two spins' conduction bottoms lie 0.18 eV apart. The shifts are those of like states in self-consistent r²SCAN+U, at the edges' k-points and others near them in energy. That run has a U of 4 eV, starts from the collinear filling of the d orbitals, and tries no other.", "The main G₀W₀ runs broaden the response by 0.1 eV, on 512 frequencies, and find the self-energy by VASP's spectral method, with their GW step on an unpatched build. Those for the basis's effect, of which only the differences are used, broaden it by 0.4 eV, on 128, without that method. The numerical error has no term for either broadening, which can leave the gap too wide where the starting gap is narrow.", "The numerical error leaves out that of the integral over frequency in the basis's runs, which is least accurate for empty d levels.", "The remaining notes are on the crystal's structure and ground state.", "The magnetic order is undecided, since the lowest states are too close to rank with confidence."]}, "run_times": {"this_property": ["Our DFT code, r²SCAN+U single point with band energies (12 atoms, 288 k-points, bands at 6 k-points, spin-polarised): 16 s on 16 vCPUs (AMD EPYC)."]}}